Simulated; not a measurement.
{"formula": "CuP4S3Br", "space_group": "P-1", "property": "electric field gradients and quadrupole couplings", "method": {"name": "r²SCAN+rVV10", "program": "dft", "known_error": "In our tests on 74 crystals, 83 quadrupole couplings of various elements lay typically 10% from the measured ones, and within 25% four times in five, though small ones can be far off."}, "notes": ["The gradients are for atoms at rest. Vzz is the tensor's principal value of largest size. A coupling is the size of eQVzz/h, for the isotope's tabulated quadrupole moment Q (Stone, IAEA, INDC(NDS)-0833, 2021). A site's number counts its element's sites in the structure's order.", "The remaining notes are on the crystal's structure and ground state.", "r²SCAN+rVV10 puts Cu's and Ag's filled d levels too high, so such a compound's gap is typically 0.6 to 1.1 eV too narrow, and can close."], "caution": "Some of these results are doubtful; see the notes after them.", "values": {"sites": {"Cu1": {"Vzz_1e21_V_per_m2": -0.92, "asymmetry": 0.61, "Vzz_axis": "at 38° to its shortest bond (to P)", "isotope": "63Cu", "quadrupole_coupling_size_MHz": 4.91, "highest_NQR_line_MHz": 2.6}, "Cu2": {"Vzz_1e21_V_per_m2": 0.83, "asymmetry": 0.56, "Vzz_axis": "at 82° to its shortest bond (to P)", "isotope": "63Cu", "quadrupole_coupling_size_MHz": 4.39, "highest_NQR_line_MHz": 2.31}, "P1": {"Vzz_1e21_V_per_m2": -10.5, "asymmetry": 0.06}, "P2": {"Vzz_1e21_V_per_m2": 8.27, "asymmetry": 0.68}, "P3": {"Vzz_1e21_V_per_m2": -11.1, "asymmetry": 0.05}, "P4": {"Vzz_1e21_V_per_m2": 7.42, "asymmetry": 0.89}, "P5": {"Vzz_1e21_V_per_m2": 7.68, "asymmetry": 0.81}, "P6": {"Vzz_1e21_V_per_m2": 7.57, "asymmetry": 0.73}, "P7": {"Vzz_1e21_V_per_m2": 7.76, "asymmetry": 0.8}, "P8": {"Vzz_1e21_V_per_m2": 7.74, "asymmetry": 0.71}, "S1": {"Vzz_1e21_V_per_m2": -18.8, "asymmetry": 0.87, "isotope": "33S", "quadrupole_coupling_size_MHz": 31.5, "highest_NQR_line_MHz": 17.7}, "S2": {"Vzz_1e21_V_per_m2": -18.8, "asymmetry": 0.83, "isotope": "33S", "quadrupole_coupling_size_MHz": 31.6, "highest_NQR_line_MHz": 17.5}, "S3": {"Vzz_1e21_V_per_m2": -19.7, "asymmetry": 0.75, "isotope": "33S", "quadrupole_coupling_size_MHz": 33.0, "highest_NQR_line_MHz": 18.0}, "S4": {"Vzz_1e21_V_per_m2": -18.6, "asymmetry": 0.93, "isotope": "33S", "quadrupole_coupling_size_MHz": 31.2, "highest_NQR_line_MHz": 17.7}, "S5": {"Vzz_1e21_V_per_m2": -20.3, "asymmetry": 0.74, "isotope": "33S", "quadrupole_coupling_size_MHz": 34.0, "highest_NQR_line_MHz": 18.5}, "S6": {"Vzz_1e21_V_per_m2": -18.2, "asymmetry": 0.94, "isotope": "33S", "quadrupole_coupling_size_MHz": 30.5, "highest_NQR_line_MHz": 17.3}, "Br1": {"Vzz_1e21_V_per_m2": 17.4, "asymmetry": 0.98, "isotope": "79Br", "quadrupole_coupling_size_MHz": 130, "highest_NQR_line_MHz": 74.6}, "Br2": {"Vzz_1e21_V_per_m2": -17.5, "asymmetry": 0.85, "isotope": "79Br", "quadrupole_coupling_size_MHz": 131, "highest_NQR_line_MHz": 72.9}}}, "structure": {"cell": {"a": 6.328, "b": 9.208, "c": 15.535, "alpha": 98.8, "beta": 97.76, "gamma": 106.6}, "sites": [["Cu", "2i", -0.004, 0.1087, 0.292], ["Cu", "2i", 0.3546, 0.6582, 0.582], ["P", "2i", 0.0127, 0.8862, 0.3234], ["P", "2i", 0.1174, 0.1859, 0.1744], ["P", "2i", 0.1386, 0.3598, 0.0057], ["P", "2i", 0.1351, 0.5621, 0.3062], ["P", "2i", 0.154, 0.4468, 0.6215], ["P", "2i", 0.1931, 0.6851, 0.4503], ["P", "2i", 0.3476, 0.1114, 0.0925], ["P", "2i", 0.4661, 0.3443, 0.1865], ["S", "2i", 0.0834, 0.7305, 0.9113], ["S", "2i", 0.1344, 0.7419, 0.2381], ["S", "2i", 0.2219, 0.915, 0.4463], ["S", "2i", 0.2508, 0.1666, 0.9702], ["S", "2i", 0.2845, 0.2759, 0.6596], ["S", "2i", 0.4149, 0.4986, 0.1059], ["Br", "2i", 0.249, 0.3042, 0.4186], ["Br", "2i", 0.3772, 0.8882, 0.6917]], "relaxed_in": "r²SCAN+rVV10", "starting_structure": "a calculated one from the Materials Project"}, "ground_state": {"method": "r²SCAN+rVV10", "program": "dft", "energy_above_hull_meV_per_atom": 0, "magnetic_order": "none"}, "notes_on_the_results": {"notes": ["By Löwdin's projections, Cu1's d orbitals hold 9.76 electrons, and dxy + dx²−y² − (dxz + dyz)/2 − dz² is +0.05, with z along the axis of Vzz; Cu2's d orbitals hold 9.76 electrons, and dxy + dx²−y² − (dxz + dyz)/2 − dz² is +0.01, with z along the axis of Vzz. These counts move charge from anions to cations, so they compare only between sites with like neighbours, and to about 0.03 electron. A positive imbalance makes Vzz more positive, but uneven p orbitals, which aren't counted, often outweigh it.", "Where the asymmetry is near 1, Vzz's sign and axis say little."]}, "run_times": {"this_property": ["r²SCAN+rVV10 single point with electric field gradients (36 atoms, 64 k-points): 64 s on 16 vCPUs (AMD EPYC).", "r²SCAN+rVV10 single point (36 atoms, 64 k-points): 66 s on 16 vCPUs (AMD EPYC).", "Together these used 35 vCPU-minutes."]}}